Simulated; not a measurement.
{"formula": "La8NiAu2", "space_group": "C2/m", "property": "relaxed structure and formation energy", "method": {"name": "r²SCAN", "program": "our DFT code", "known_error": "On alloys and other crystals with few anions or none in our tests, it missed measured formation enthalpies by 0.05 eV per atom and volumes by 1.5% on average. Its competing phases and elements may have used any of our builds. Put on one zero, their energies agreed within 0.13 meV per atom in nine of ten, but about one magnetic run in fifty ended in another state."}, "notes": ["A learned potential took the relaxation's first steps, and DFT finished it. No distortion of lower symmetry was looked for, except any that an order of spins or orbitals brings, so the crystal may be unstable against one.", "The values with spin–orbit coupling rest on a further run, with no atom moved. All the others leave it out. In our tests on six compounds, our DFT code and VASP differed by 0.01 eV per atom on average in the coupling's effect on the formation energy.", "The hull is built from a list of measured and predicted phases of these elements, in the same method. Most of those were relaxed by a learned potential and then loosely by DFT, which in a few left the potential's cell as it was.", "In our tests the cohesive energies of 22 transition metals missed by 0.4 eV per atom on average, and a compound carries its elements' errors in proportion.", "The states at the Fermi level are averaged over about 0.1 eV.", "A label such as La1 counts that element's sites, in the structure's order.", "The formation energy is relative to double hcp La, ferromagnetic fcc Ni and fcc Au.", "Our list of phases has no other structure of this formula, so none was compared."], "structure": {"cell": {"a": 19.203, "b": 5.19, "c": 7.025, "beta": 109.38}, "sites": [["La", "4i", 0.0877, 0, 0.4571], ["La", "4i", 0.1676, 0, 0.0076], ["La", "4i", 0.297, 0, 0.6609], ["La", "4i", 0.4791, 0, 0.1972], ["Ni", "2a", 0, 0, 0], ["Au", "4i", 0.3298, 0, 0.2612]], "relaxed_in": "r²SCAN", "before_relaxation": {"source": "a calculated one from the Alexandria database", "space_group": "C2/m", "cell": {"a": 19.119, "b": 5.26, "c": 7.01, "beta": 109.53}, "sites": [["La", "4i", 0.088, 0, 0.4561], ["La", "4i", 0.1664, 0, 0.0057], ["La", "4i", 0.2972, 0, 0.6658], ["La", "4i", 0.4799, 0, 0.2007], ["Ni", "2a", 0, 0, 0], ["Au", "4i", 0.3301, 0, 0.2641]]}}, "values": {"formation_energy_eV_per_atom": -0.372, "energy_above_hull_meV_per_atom": 34, "cohesive_energy_eV_per_atom": 4.28, "band_gap_eV": 0.0, "states_at_fermi_level_per_eV_per_atom": 0.88, "unenhanced_sommerfeld_coefficient_mJ_per_K2_per_mol_of_atoms": 2.08, "density_g_per_cm3": 7.86, "volume_Å3_per_atom": 30.02, "magnetic_order": "none", "formation_energy_with_spin_orbit_eV_per_atom": -0.386, "band_gap_with_spin_orbit_eV": 0.0, "states_at_fermi_level_with_spin_orbit_per_eV_per_atom": 0.88, "dimensions_of_bonding": 3, "is_polar": false, "nearest_neighbours_Å": {"La–Au": 3.03, "La–Ni": 3.03}, "neighbours": {"La1": "1 Ni at 3.09 Å, 2 Au at 3.33 Å and 10 La at 3.45 to 4.04 Å", "La2": "3 Au (1 at 3.03 and 2 at 3.22 Å), 1 Ni at 3.20 Å and 9 La at 3.40 to 4.12 Å", "La3": "3 Au (1 at 3.07 and 2 at 3.72 Å) and 9 La at 3.40 to 4.08 Å [1 more Au at 4.05 Å]", "La4": "2 Ni at 3.03 Å, 1 Au at 3.05 Å and 5 La (1 at 3.13, 2 at 3.45 and 2 at 3.75 Å)", "Ni": "8 La (4 at 3.03, 2 at 3.09 and 2 at 3.20 Å) [cube]", "Au": "9 La at 3.03 to 3.72 Å"}, "lowest_mixture_of_other_formulas": [{"formula": "La2Au", "space_group": "Pnma", "share_of_atoms": 0.545, "formation_energy_eV_per_atom": -0.632, "structure_is_from": "the Materials Project"}, {"formula": "La3Ni", "space_group": "Pnma", "share_of_atoms": 0.364, "formation_energy_eV_per_atom": -0.167, "structure_is_from": "the Materials Project"}, {"formula": "La", "share_of_atoms": 0.091}], "energy_above_that_mixture_meV_per_atom": 34}, "notes_on_the_results": {"notes": ["No lower state came from starting with parallel or opposed spins."]}, "run_times": {"relaxation_and_ground_state": ["The learned potential PET-OMat, first guess at the structure, which DFT may not use (11 atoms): 10 s on 4 vCPUs (AMD EPYC).", "Our DFT code, r²SCAN single point, 2 runs (11 atoms): 22 s (135 k-points, light settings) and 31 s (36 k-points, spin-polarised) on 4 vCPUs (AMD EPYC).", "Our DFT code, r²SCAN single point, 12 runs (11 atoms): from 19 s to 38 s (both of those: 135 k-points, spin-polarised, light settings) on 16 vCPUs (AMD EPYC), summing to 4.8 min.", "Our DFT code, r²SCAN relaxation (11 atoms, 120 k-points, 8 steps): 36 s on 16 vCPUs (AMD EPYC).", "Our DFT code, r²SCAN single point with band energies (11 atoms, 144 k-points, bands at 233 k-points): 27 s on 16 vCPUs (AMD EPYC).", "Our DFT code, r²SCAN single point with density of states (11 atoms, 72 k-points, 576-point k-mesh for the density of states): 22 s on 16 vCPUs (AMD EPYC).", "Our DFT code, r²SCAN+SOC single point with density of states (11 atoms, 72 k-points, 576-point k-mesh for the density of states): 91 s on 16 vCPUs (AMD EPYC).", "Together these used 2.1 vCPU-hours."]}}